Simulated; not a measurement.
{"formula": "Ca2AlNbO6", "space_group": "P2_1/c", "property": "the electronic and static permittivities, Born charges and optical vibrations at Γ", "method": {"name": "the dielectric response, starting from the crystal as relaxed in RPBE", "program": "our DFT code", "run_in": "RPBE", "as_run": ["Our DFT code calculated the response to a field and the vibrations at Γ by perturbation theory in RPBE, for the relaxed crystal."], "by_quantity": ["birefringence: RPBE, of the electrons alone, at long wavelengths; in size", "refractive index: RPBE, of the electrons alone, at long wavelengths"], "in_general": "Perturbation theory gives the electronic permittivity and, except in most magnets, the Born charges. Where it can't take the ground state's functional, another stands in. Harmonic vibrations give the ions' part. Against measurements, r²SCAN's electronic permittivity was typically 5% off (HSE06's 2%), at worst 31% high or 66% low, and the top frequency 3%. Across 120 crystals, r²SCAN's static permittivity was typically 4% off below 20, and 21% above. Our DFT code gives the electrons' response and force constants. A repeat uses VASP. Our own scripts take slopes where runs give only forces or Berry phases, impose symmetry and sum rules, find the modes, and apply Gonze and Lee's formulas."}, "notes": ["Our DFT code calculated the response to a field and the vibrations at Γ by perturbation theory in RPBE, for the relaxed crystal."], "structure": {"cell": {"a": 5.448, "b": 5.52, "c": 9.456, "beta": 125.08}, "sites": [["Ca", "4e", 0.2415, 0.036, 0.749], ["Al", "2a", 0, 0, 0], ["Nb", "2d", 0.5, 0, 0.5], ["O", "4e", 0.1722, 0.2171, 0.4629], ["O", "4e", 0.245, 0.7105, 0.4621], ["O", "4e", 0.3179, 0.0167, 0.2461]], "relaxed_in": "RPBE", "starting_structure": "a calculated one from the Open Quantum Materials Database"}, "values": {"electronic_permittivity": 4.56, "static_permittivity": 30.9, "refractive_index": 2.136, "birefringence": 0.018, "lowest_optical_vibration_at_Γ_in_cm⁻¹": 113, "highest_vibration_at_Γ_without_the_longitudinal_shift_in_cm⁻¹": 773, "highest_vibration_at_Γ_with_the_longitudinal_shift_in_cm⁻¹": 773}, "notes_on_the_results": {"notes": ["Electronic permittivity ε∞, with the ions held: 4.56 along b, and from 4.53 to 4.60 in the plane of a and c, with a mean of 4.56. Well below the gap and above the vibrations, the mean gives a refractive index of 2.136, and the birefringence is 0.018.", "Born charges in e, as means over directions: Ca +2.50, Al +4.06, Nb +6.21, O1 −2.53 (principal values −3.89, −1.87 and −1.85), O2 −2.55 (principal values −3.99, −1.86 and −1.81), O3 −2.54 (principal values −3.93, −1.94 and −1.76).", "Static permittivity, with the ions free and the cell held: 31.4 along b, and from 29.1 to 32.3 in the plane of a and c, with a mean of 30.9. Of the 26.4 that the ions add to the mean, 3.64 comes from the vibration at 156 cm⁻¹ (kinetic energy 47% O and 43% Ca), 3.33 from that at 273 cm⁻¹ (48% O, 37% Nb and 11% Al) and 2.50 from that at 171 cm⁻¹ (53% Ca, 28% O and 11% Nb). The lowest vibration that adds 0.1 or more is at 115 cm⁻¹ (52% Ca and 42% Nb), and adds 0.24. The polar vibrations' mean frequency, weighted by what each adds and taken over inverse squares, is 211 cm⁻¹.", "Optical vibrations at Γ, without the longitudinal shift, run from 113 to 773 cm⁻¹, and number 57. The lowest one's kinetic energy is 47% Nb, 39% Ca and 12% O, and the highest one's 100% O. With the field that a long polar wave brings, the polar vibrations reach 736 cm⁻¹ at most, so the highest frequency is still the 773 of one that isn't polar."]}, "run_times": {"this_calculation": ["Our DFT code, RPBE DFPT Γ-point phonons, permittivity and Born charges with their ground state (20 atoms, 36 k-points, 144-point k-mesh for the field's response in a reduced basis): 79 s on 16 vCPUs (AMD EPYC)."]}}